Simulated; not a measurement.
{"material": "amorphous Ti₀.₅Y₀.₅O₁.₂₇N₀.₃₂ on monolayer MoS₂", "family": "amorphous insulators on monolayer channels", "design": {"channel": "MoS2", "host": "Y", "guest": "Ti", "share": 0.5, "nitrogen": 0.2}, "what": "one cell of amorphous Ti₀.₅Y₀.₅O₁.₂₇N₀.₃₂", "formula": "Ti20Y20N12O52", "method": "Quenched from the melt with the learned potential PET-MAD, which also gave the vibrations, and relaxed with its cell in r²SCAN (our DFT code). The gap with vibrations is from one snapshot, so its difference from the gap at rest is noisy. A gap is at Γ. It passes over one filled level for every 20 anions, and up to as many empty ones that are spread over fewer than ten atoms. The optical permittivity is from r²SCAN in VASP.", "check_against_measurements": {"summary": "This method failed its check, against 20 barriers for holes by photoemission on MoS₂ and WS₂ of one or more layers. A change of insulator was 1.31 eV off (root mean square), where 0.5 was allowed and predicting no change gives 1.28. The values were 1.0 eV off, and the worst, one each of TiO₂ and ZnO, 2.5 eV. Three changes of channel on silica were 0.95 eV off, against 0.57. Six conduction edges by internal photoemission were from 0.4 eV too low to 1.4 eV too high. These figures are from before hydrogen was tethered to the anions in the melt. The channel's gap, which the barrier for electrons subtracts, is unchecked, as are the density, the permittivity and the bonds.", "properties": {}}, "caveats": ["By our own rule, a cell is partly crystallised if its cations' strongest Bragg peak is over half a perfect crystal's. Glassy ones have 0.15 to 0.4 of it, and some lie between.", "The hybrid's gaps of these glasses can miss those of real films by about 2 eV either way. Silica's is 9.9 eV against a measured 8.9 (Afanas'ev and Stesmans, 2000)."], "quench_ps": 13.8, "partly_crystallised": false, "density_g_cm3": 4.39, "optical_permittivity_zz": 4.661, "gap_ev": {"r2scan": 3.08, "hse06": 4.111, "dielectric_dependent_pbe0": 4.563, "dielectric_dependent_pbe0_with_vibrations": 4.134}, "cations": {"Ti": {"anions_around": 5.1, "median_bond_angstrom": 1.926}, "Y": {"anions_around": 6.8, "median_bond_angstrom": 2.307}}, "largest_force_left_ev_angstrom": 0.064, "structure_from_learned_potential": {"lattice_angstrom": [[11.257, 0.0, 0.0], [0.0, 11.257, 0.0], [0.0, 0.0, 11.257]], "sites_fractional": [["O", 0.8539, 0.2781, 0.8173], ["Ti", 0.1749, 0.7081, 0.2973], ["Ti", 0.4526, 0.3874, 0.8577], ["Ti", 0.8646, 0.7025, 0.2205], ["O", 0.8315, 0.0386, 0.8712], ["O", 0.2613, 0.605, 0.7026], ["O", 0.3709, 0.9639, 0.0572], ["Ti", 0.1291, 0.5006, 0.6547], ["Ti", 0.5155, 0.2825, 0.5924], ["Y", 0.2101, 0.7838, 0.7851], ["O", 0.6345, 0.7804, 0.9577], ["N", 0.072, 0.4084, 0.7865], ["Ti", 0.1522, 0.0718, 0.8186], ["Y", 0.8908, 0.7356, 0.5646], ["O", 0.4237, 0.3962, 0.6841], ["O", 0.9539, 0.9035, 0.4837], ["O", 0.9277, 0.3829, 0.3379], ["O", 0.2989, 0.6079, 0.2589], ["Ti", 0.4129, 0.0759, 0.4109], ["O", 0.5878, 0.7214, 0.3925], ["Y", 0.3018, 0.6317, 0.0531], ["Ti", 0.6154, 0.7613, 0.2328], ["O", 0.1339, 0.6945, 0.9494], ["O", 0.2299, 0.8056, 0.1632], ["N", 0.6632, 0.3146, 0.6364], ["Y", 0.0669, 0.8576, 0.0541], ["O", 0.337, 0.2704, 0.8604], ["Y", 0.7695, 0.9172, 0.0099], ["O", 0.576, 0.4067, 0.1557], ["Ti", 0.0534, 0.4247, 0.209], ["N", 0.0799, 0.1075, 0.6745], ["O", 0.0165, 0.7863, 0.2471], ["Y", 0.8987, 0.179, 0.0126], ["N", 0.1912, 0.4204, 0.5243], ["O", 0.5528, 0.9932, 0.9148], ["N", 0.6446, 0.4323, 0.4019], ["O", 0.0701, 0.1913, 0.8966], ["Ti", 0.4877, 0.8527, 0.9732], ["O", 0.0759, 0.1037, 0.3476], ["O", 0.4749, 0.7812, 0.1359], ["N", 0.1795, 0.3266, 0.2972], ["Y", 0.9268, 0.9742, 0.3057], ["Y", 0.9067, 0.9715, 0.7049], ["O", 0.2998, 0.8828, 0.6375], ["Y", 0.6694, 0.6888, 0.7882], ["O", 0.2921, 0.0513, 0.2763], ["Ti", 0.6409, 0.2712, 0.0848], ["O", 0.7001, 0.2567, 0.2631], ["O", 0.2494, 0.1883, 0.0782], ["Ti", 0.5404, 0.3323, 0.3088], ["O", 0.036, 0.2713, 0.1312], ["N", 0.748, 0.8596, 0.2197], ["Y", 0.7745, 0.229, 0.4795], ["N", 0.9824, 0.5579, 0.5951], ["O", 0.959, 0.0102, 0.1069], ["O", 0.3111, 0.0369, 0.8138], ["O", 0.5092, 0.1808, 0.1546], ["O", 0.4004, 0.3997, 0.3514], ["O", 0.7176, 0.5946, 0.6038], ["Ti", 0.6222, 0.5752, 0.4725], ["O", 0.4849, 0.9372, 0.3088], ["O", 0.9221, 0.5477, 0.1514], ["O", 0.2435, 0.7994, 0.4129], ["O", 0.7852, 0.0965, 0.6289], ["O", 0.9453, 0.2999, 0.5854], ["Ti", 0.9685, 0.5176, 0.4291], ["Y", 0.6855, 0.1546, 0.7771], ["Y", 0.1407, 0.9331, 0.5273], ["Y", 0.419, 0.1338, 0.977], ["N", 0.2933, 0.11, 0.5295], ["O", 0.5298, 0.5376, 0.8116], ["Ti", 0.354, 0.9157, 0.204], ["Y", 0.8233, 0.4485, 0.6944], ["O", 0.4941, 0.7264, 0.6818], ["Ti", 0.4271, 0.5756, 0.6847], ["O", 0.7016, 0.6352, 0.1868], ["Ti", 0.2528, 0.4609, 0.373], ["O", 0.0903, 0.9341, 0.8711], ["O", 0.7944, 0.8153, 0.7101], ["O", 0.5657, 0.2784, 0.9254], ["Ti", 0.1624, 0.1845, 0.216], ["Y", 0.9657, 0.5865, 0.963], ["O", 0.7898, 0.3378, 0.0598], ["Ti", 0.3775, 0.0373, 0.6521], ["N", 0.5264, 0.1952, 0.4249], ["O", 0.1341, 0.4905, 0.0795], ["O", 0.9, 0.7598, 0.0328], ["O", 0.4992, 0.1515, 0.6941], ["O", 0.7878, 0.0728, 0.3758], ["O", 0.3536, 0.4709, 0.9583], ["Y", 0.7651, 0.4483, 0.2286], ["O", 0.0601, 0.8136, 0.6615], ["O", 0.8192, 0.5688, 0.8399], ["O", 0.4602, 0.5746, 0.5219], ["Y", 0.6438, 0.0643, 0.256], ["Y", 0.1902, 0.342, 0.961], ["Ti", 0.9985, 0.2612, 0.7461], ["N", 0.0985, 0.5562, 0.3309], ["N", 0.8579, 0.6327, 0.3763], ["O", 0.7215, 0.1057, 0.0767], ["Y", 0.4307, 0.7895, 0.5046], ["O", 0.4799, 0.9755, 0.5325], ["O", 0.3725, 0.7612, 0.9102], ["Y", 0.1201, 0.2331, 0.4933]]}, "structure_after_r2scan": {"lattice_angstrom": [[11.053, 0.073, -0.348], [0.073, 11.21, 0.201], [-0.348, 0.201, 11.42]], "sites_fractional": [["O", 0.8404, 0.29, 0.8176], ["Ti", 0.1826, 0.7039, 0.2903], ["Ti", 0.4236, 0.3783, 0.8425], ["Ti", 0.8747, 0.6975, 0.2408], ["O", 0.8172, 0.0501, 0.8913], ["O", 0.2537, 0.6168, 0.7071], ["O", 0.354, 0.9558, 0.0483], ["Ti", 0.1322, 0.5017, 0.6594], ["Ti", 0.4847, 0.2871, 0.5843], ["Y", 0.2136, 0.8072, 0.7818], ["O", 0.6317, 0.7627, 0.9546], ["N", 0.0625, 0.4026, 0.7776], ["Ti", 0.1699, 0.0989, 0.8105], ["Y", 0.8894, 0.7468, 0.5552], ["O", 0.3877, 0.3956, 0.6802], ["O", 0.9726, 0.8633, 0.4298], ["O", 0.9447, 0.3787, 0.3371], ["O", 0.3088, 0.5906, 0.2617], ["Ti", 0.4178, 0.0725, 0.41], ["O", 0.5933, 0.7096, 0.4038], ["Y", 0.296, 0.6171, 0.0503], ["Ti", 0.6252, 0.7512, 0.2465], ["O", 0.1385, 0.71, 0.9456], ["O", 0.2471, 0.7937, 0.1603], ["N", 0.6347, 0.3299, 0.6271], ["Y", 0.088, 0.8754, 0.0444], ["O", 0.2948, 0.2423, 0.8491], ["Y", 0.7515, 0.9162, 0.0134], ["O", 0.5162, 0.3996, 0.1653], ["Ti", 0.0611, 0.4282, 0.2072], ["N", 0.083, 0.125, 0.6712], ["O", 0.0284, 0.7766, 0.2168], ["Y", 0.8935, 0.1876, 0.0168], ["N", 0.1659, 0.4283, 0.5182], ["O", 0.5591, 0.9817, 0.9269], ["N", 0.6559, 0.4375, 0.3948], ["O", 0.055, 0.188, 0.8924], ["Ti", 0.4881, 0.8375, 0.9757], ["O", 0.0839, 0.095, 0.3647], ["O", 0.4902, 0.791, 0.1393], ["N", 0.1907, 0.3279, 0.2934], ["Y", 0.9332, 0.9881, 0.2839], ["Y", 0.914, 0.9677, 0.7437], ["O", 0.2981, 0.8781, 0.62], ["Y", 0.6737, 0.6959, 0.7829], ["O", 0.2982, 0.0483, 0.27], ["Ti", 0.6033, 0.2869, 0.0923], ["O", 0.6764, 0.2617, 0.2572], ["O", 0.2592, 0.1945, 0.0836], ["Ti", 0.5357, 0.3434, 0.3264], ["O", 0.036, 0.2887, 0.1185], ["N", 0.7581, 0.8457, 0.2337], ["Y", 0.7619, 0.2239, 0.4947], ["N", 0.9883, 0.5712, 0.5995], ["O", 0.0556, 0.0506, 0.1317], ["O", 0.3163, 0.0084, 0.8021], ["O", 0.5378, 0.1394, 0.1176], ["O", 0.4128, 0.381, 0.4275], ["O", 0.715, 0.6008, 0.6059], ["Ti", 0.6093, 0.5621, 0.485], ["O", 0.492, 0.9316, 0.3172], ["O", 0.9196, 0.5514, 0.1504], ["O", 0.2492, 0.7995, 0.402], ["O", 0.796, 0.1069, 0.6506], ["O", 0.9282, 0.3146, 0.5791], ["Ti", 0.9907, 0.5079, 0.4392], ["Y", 0.6798, 0.1711, 0.7772], ["Y", 0.1357, 0.9345, 0.5066], ["Y", 0.4153, 0.1166, 0.96], ["N", 0.3015, 0.1165, 0.5222], ["O", 0.5191, 0.522, 0.8116], ["Ti", 0.3623, 0.9115, 0.1989], ["Y", 0.8323, 0.4613, 0.6978], ["O", 0.4917, 0.7293, 0.6869], ["Ti", 0.4182, 0.5826, 0.6897], ["O", 0.7035, 0.6266, 0.1937], ["Ti", 0.2563, 0.4539, 0.3775], ["O", 0.0981, 0.9561, 0.8651], ["O", 0.7921, 0.8242, 0.7032], ["O", 0.5413, 0.2779, 0.9221], ["Ti", 0.1637, 0.1648, 0.2022], ["Y", 0.9654, 0.6158, 0.9715], ["O", 0.7582, 0.3311, 0.0627], ["Ti", 0.3807, 0.0302, 0.6445], ["N", 0.5372, 0.1851, 0.4181], ["O", 0.1322, 0.5, 0.0732], ["O", 0.9089, 0.8018, 0.9961], ["O", 0.4893, 0.1552, 0.6978], ["O", 0.8061, 0.0796, 0.3879], ["O", 0.3317, 0.4577, 0.9413], ["Y", 0.7738, 0.4419, 0.2331], ["O", 0.0472, 0.843, 0.6571], ["O", 0.8264, 0.5766, 0.8409], ["O", 0.4481, 0.5822, 0.5286], ["Y", 0.6543, 0.0597, 0.2675], ["Y", 0.17, 0.339, 0.9629], ["Ti", 0.9838, 0.2605, 0.7417], ["N", 0.1049, 0.5567, 0.3292], ["N", 0.8685, 0.6225, 0.383], ["O", 0.7988, 0.064, 0.1332], ["Y", 0.4339, 0.7905, 0.5013], ["O", 0.4889, 0.9739, 0.5388], ["O", 0.3731, 0.7453, 0.9124], ["Y", 0.1069, 0.2368, 0.4878]]}, "run_times": ["r²SCAN and HSE06 on the channel in our DFT code, 2 runs (3 to 12 atoms): 8 to 30 s each on 16 vCPUs (AMD EPYC, Intel Xeon).", "melt, quench and vibrations of the glass with PET-MAD, 6 runs (104 atoms): 1,486 to 3,245 s each on 4 vCPUs (AMD EPYC).", "r²SCAN relaxation of the glass in our DFT code, 6 runs (104 atoms): 222 to 560 s each on 16 vCPUs (AMD EPYC).", "levels of the glass in our DFT code, once with HSE06 and twice with dielectric-dependent PBE0, 6 runs (104 atoms): 264 to 636 s each on 16 vCPUs (AMD EPYC, Intel Xeon).", "melt and quench of the film with PET-MAD, 16 runs (126 atoms): 1,068 to 2,293 s each on 4 vCPUs (AMD EPYC, Intel Xeon).", "relaxation of the sheet on the film with PET-MAD and D3, 16 runs (162 atoms): 354 to 714 s each on 4 vCPUs (AMD EPYC, Intel Xeon).", "r²SCAN+rVV10 relaxation of the stack in our DFT code, 16 runs (162 atoms): 73 to 143 s each on 16 vCPUs (AMD EPYC, Intel Xeon)."]}